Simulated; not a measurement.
{"formula": "Bi4V2O11", "space_group": "Cm", "property": "elastic stiffness", "method": {"name": "r²SCAN, from the stresses under strains of about 1% with the atoms relaxed, at 0 K", "program": "dft", "known_error": "In our tests of r²SCAN on semiconductors and insulators without moments, the bulk modulus was typically 6% from the measured one (167 crystals), and the shear modulus 4%, mostly too high (57)."}, "notes": ["The constants are the independent ones, in Voigt's notation, with x along a and y in the plane of a and b.", "The first three moduli are a polycrystal's, as Hill's means of Reuss's and Voigt's bounds, and they give the sound speeds and the Debye temperature. The hydrostatic bulk modulus is a single crystal's, in the limit of zero pressure. The minimum conductivity is Cahill's estimate of what vibrations alone would carry in the same solid fully disordered, at high temperature, and isn't the crystal's.", "An elastically stable crystal can still have unstable vibrations.", "The values leave out spin–orbit coupling.", "The remaining notes are on the crystal's structure and ground state.", "With spin–orbit coupling a gap in r²SCAN is usually too narrow, so it needn't be nearer the real one than the gap without."], "caution": "The crystal's structure or ground state is in some doubt; see the notes after the results.", "structure": {"cell": {"a": 5.678, "b": 15.163, "c": 5.628, "beta": 92.18}, "sites": [["Bi", "4b", 0, 0.1612, 0], ["Bi", "4b", 0.0706, 0.3238, 0.4775], ["V", "2a", 0.0725, 0, 0.5126], ["V", "2a", 0.5022, 0, 0.9423], ["O", "2a", 0.2796, 0, 0.1191], ["O", "2a", 0.3732, 0, 0.6434], ["O", "2a", 0.9184, 0, 0.7548], ["O", "4b", 0.1319, 0.3988, -0.0022], ["O", "4b", 0.3006, 0.2472, 0.2248], ["O", "4b", 0.3201, 0.2502, 0.7073], ["O", "4b", 0.4913, 0.4023, 0.3819]], "relaxed_in": "r²SCAN", "starting_structure": "a calculated one from the Alexandria database"}, "values": {"bulk_modulus_GPa": 51.5, "shear_modulus_GPa": 29.6, "young_modulus_GPa": 74.6, "poisson_ratio": 0.26, "elastically_stable": true, "elastic_constants_GPa": {"C11": 95.1, "C12": 43.7, "C13": 27.2, "C22": 83.6, "C23": 37.1, "C33": 93.3, "C44": 21.3, "C55": 41.2, "C66": 47.1, "C15": 13.1, "C25": 3.6, "C35": 24.5, "C46": -10.0}, "density_g_per_cm3": 7.64, "hydrostatic_bulk_modulus_GPa": 48.7, "bulk_modulus_bounds_GPa": [48.7, 54.2], "shear_modulus_bounds_GPa": [26.4, 32.9], "universal_anisotropy_index": 1.3, "bulk_over_shear_modulus": 1.74, "young_moduli_along_x_y_z_GPa": [69.2, 54.4, 64.0], "linear_compressibilities_along_x_y_z_per_TPa": [6.87, 4.76, 8.89], "longitudinal_sound_speed_km_per_s": 3.45, "transverse_sound_speed_km_per_s": 1.97, "mean_sound_speed_km_per_s": 2.19, "debye_temperature_K": 269, "minimum_lattice_thermal_conductivity_W_per_m_K": 0.7}, "ground_state": {"method": "r²SCAN", "program": "dft", "energy_above_hull_meV_per_atom": 11, "magnetic_order": "none"}, "notes_on_the_results": {"notes": ["The remaining notes are on the crystal's structure and ground state.", "The crystal's relaxation moved far from the starting structure.", "The crystal lies 11 meV per atom above another structure of this formula, one from the Materials Project in space group P2_1/c.", "By learned potentials' estimate, a mixture with Bi₃VO₇ (from OQMD, space group P-1), which is large and not calculated here, lies about 10 meV per atom below the lowest calculated mixture of competing phases. That is too little for an estimate to count, so the energy above the hull may be too low. The estimate rests on a structure that a learned potential relaxed, and DFT didn't.", "Without spin–orbit coupling, a wide gap in r²SCAN of an oxide of Bi is typically within about 10% of the measured edge of absorption."]}, "run_times": {"this_property": ["r²SCAN relaxation in a fixed cell for the elastic constants, 9 runs (17 atoms, 90 k-points): from 17 s (3 steps) to 3.4 min (11 steps) on 16 vCPUs (AMD EPYC), summing to 21 min."]}}